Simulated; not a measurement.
{"formula": "Rb2CaCuBr6", "space_group": "P4/mmm", "property": "magnetic ground state among collinear orders", "method": {"name": "r²SCAN+rVV10", "program": "dft", "known_error": "On oxides and halides that come out as metals without a U in our tests, it told rightly whether a magnet has a net moment or is an antiferromagnet in 25 of 44, and gave moments to 32 of 38 that have no magnetic order. Its competing phases and elements may have used any of our builds. Put on one zero, their energies agreed within 0.13 meV per atom in nine of ten, but about one magnetic run in fifty ended in another state."}, "notes": ["The moments are spins alone, and a site's is that within a sphere whose radius is about 0.4 of its atom's shortest bond.", "A label such as Br1 counts that element's sites, in the structure's order.", "Without a U, r²SCAN+rVV10 can turn an insulating oxide or halide with moments into a metal.", "r²SCAN+rVV10 can give a metal moments that are too large, or that the real one lacks, and can choose the wrong order."], "caution": "Some of these results are doubtful; see the notes after them.", "values": {"magnetic_order": "antiferromagnetic", "kind_of_order_is_decided_in_this_method": false, "net_moment_μB_per_formula_unit": 0.0, "site_moments_μB": {"Cu": [0.5, -0.5], "Br1": [0.12, -0.12], "Br3": [0.06, -0.06]}, "list_of_orders": [{"order": "the ground state's order (spins opposed in none of the Cu–Cu pairs at 5.48 Å and all at 10.48 Å)", "energy_meV_per_magnetic_atom": -4.4}, {"order": "spins opposed in none of the Cu–Cu pairs at 5.48 Å and half at 10.48 Å", "energy_meV_per_magnetic_atom": -1.9}, {"order": "parallel spins", "energy_meV_per_magnetic_atom": 0}, {"order": "spins opposed in 1/4 of the Cu–Cu pairs at 5.48 Å and all at 10.48 Å", "energy_meV_per_magnetic_atom": 6.5}, {"order": "spins opposed in all of the Cu–Cu pairs at 5.48 Å and none at 10.48 Å (0.4 μB on Cu)", "energy_meV_per_magnetic_atom": 66}]}, "structure": {"cell": {"a": 5.483, "c": 10.479}, "sites": [["Rb", "2g", 0, 0, 0.2716], ["Ca", "1c", 0.5, 0.5, 0], ["Cu", "1d", 0.5, 0.5, 0.5], ["Br", "2e", 0, 0.5, 0.5], ["Br", "2f", 0, 0.5, 0], ["Br", "2h", 0.5, 0.5, 0.272]], "relaxed_in": "r²SCAN+rVV10", "starting_structure": "a calculated one from the Alexandria database"}, "ground_state": {"method": "r²SCAN+rVV10", "program": "dft", "energy_above_hull_meV_per_atom": 59}, "notes_on_the_results": {"notes": ["By their coarse meshes of k-points, the list's energies can be several meV off.", "The magnetic order is undecided, since the lowest states are too close to rank with confidence. One of them has a net moment of 1.0 μB per formula unit, and the values are for another. Spins are parallel out to 7.75 Å, and opposed in all of the Cu–Cu pairs at 10.48 Å and in none at 10.97 Å. The spins form alternating (001) layers, 10.5 Å apart. The pairs that Br bridges at over 140° are Cu–Br–Cu at 5.48 Å (180°), all parallel.", "This is the lowest state found from nine collinear starts. The list's distances and energies, per Cu, are from rougher runs with fewer k-points, on the structure relaxed from parallel spins. With the full k-points, and relaxed only where that promised a gain, this state lies 2.2 meV per Cu below parallel spins. Relaxing this order promised next to no gain, so its structure is the one to which the parallel start relaxed. The list leaves out further states, from +46 up.", "The Cu ions lie on a symmetry axis and, by a rough count from the net moment, may have their d level partly filled, and no run started from a Jahn–Teller distortion that alternates from ion to ion. So r²SCAN+rVV10 could have missed a gap that needs such a distortion, or an order of the orbitals or charges."]}}